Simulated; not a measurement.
{"formula": "Ra2LaPaO6", "space_group": "C2/m", "property": "electric field gradients and quadrupole couplings", "method": {"name": "r²SCAN", "program": "dft", "known_error": "In our tests on 74 crystals, 83 quadrupole couplings of various elements lay typically 10% from the measured ones, and within 25% four times in five, though small ones can be far off."}, "notes": ["The gradients are for atoms at rest. Vzz is the tensor's principal value of largest size. A coupling is the size of eQVzz/h, for the isotope's tabulated quadrupole moment Q (Stone, IAEA, INDC(NDS)-0833, 2021). A site's number counts its element's sites in the structure's order. The gradients are calculated with harder PAW data than usual, which can change the gradients at elements other than Pa by about a tenth.", "Spin–orbit coupling is left out, which can move the gradients at and beside Pa. In our tests it moved some heavy elements' by next to nothing, and Bi's in Bi₂Se₃ by over half.", "The remaining notes are on the crystal's structure and ground state.", "Nearly all the compounds of Ra from which the hull is built are copies of like elements' compounds, so a missing competing phase is likelier than usual.", "Few compounds of Pa have been made, so a missing competing phase is likelier than usual.", "Where empty 5f levels set the gap, that in r²SCAN can be far narrower than a hybrid functional's, and we haven't tested it against measurement.", "With spin–orbit coupling a gap in r²SCAN is usually too narrow, so it needn't be nearer the real one than the gap without."], "caution": "Some of these results are doubtful; see the notes after them.", "structure": {"cell": {"a": 11.041, "b": 6.377, "c": 6.445, "beta": 125.39}, "sites": [["Ra", "4i", 0.2491, 0, 0.7407], ["La", "2a", 0, 0, 0], ["Pa", "2d", 0, 0.5, 0.5], ["O", "4i", 0.2636, 0, 0.186], ["O", "8j", 0.0437, 0.2604, 0.3074]], "relaxed_in": "r²SCAN", "starting_structure": "a guess, made by putting other elements into a known structure and scaling its cell"}, "values": {"sites": {"Ra": {"Vzz_1e21_V_per_m2": -15.6, "asymmetry": 0.7}, "La": {"Vzz_1e21_V_per_m2": -4.64, "asymmetry": 0.52, "isotope": "139La", "quadrupole_coupling_size_MHz": 23.1, "highest_NQR_line_MHz": 4.81}, "Pa": {"Vzz_1e21_V_per_m2": -10.2, "asymmetry": 0.7, "Vzz_axis": "at 49° to its shortest bond (to O)"}, "O1": {"Vzz_1e21_V_per_m2": -1.76, "asymmetry": 0.89, "isotope": "17O", "quadrupole_coupling_size_MHz": 1.09, "highest_NQR_line_MHz": 0.293}, "O2": {"Vzz_1e21_V_per_m2": -2.09, "asymmetry": 0.24, "isotope": "17O", "quadrupole_coupling_size_MHz": 1.3, "highest_NQR_line_MHz": 0.384}}}, "ground_state": {"method": "r²SCAN", "program": "dft", "energy_above_hull_meV_per_atom": 0, "magnetic_order": "none"}, "notes_on_the_results": {"notes": ["Where the asymmetry is near 1, Vzz's sign and axis say little."]}, "run_times": {"this_property": ["r²SCAN single point with electric field gradients (10 atoms, 192 k-points, 800 eV cutoff): 70 s on 4 vCPUs (Intel Xeon)."]}}